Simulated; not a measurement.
{"formula": "La2SnAs4", "space_group": "P-4m2", "property": "optical response and colour of a metal", "method": {"name": "r²SCAN+rVV10", "program": "dft", "known_error": "In our tests on 21 metals, its reflectance near 633 nm missed the measured one by 4 percentage points in the median, but by 19 to 28 in copper, TiN and AuAl₂, and in an earlier test by 38 in VN."}, "notes": ["The spectrum is that of independent particles, without local fields or spin–orbit coupling. The free electrons' damping isn't calculated, but taken as 0.1 eV. The transitions between bands are smeared by 0.1 eV, and their lifetimes, which would smooth peaks and dips, are left out.", "A reflectance is a flat surface's at normal incidence, and the colour is that of its mirror reflection in daylight. They and ε are means over polarisations. The film is free-standing and has that mean ε, and the sunlight is AM1.5G. The sphere is far smaller than the wavelength, and a value for a range is a mean over photon energy. The dip is the lowest clear local minimum from 390 to 750 nm, and its place is only rough.", "r²SCAN+rVV10 misplaces the f levels of La, so the transitions from or to them are unreliable.", "The lowest plasmon is taken as the first energy at which ε₁ rises through zero with an ε₂ under 2, or under 5 if that zero is sharp. The strongest peak of energy loss can lie far higher. Over 8 eV ε₁ often grazes zero, so the plasmon can be many eV wide, and another zero could have counted. Its energy hasn't been tested against measurement."], "values": {"unscreened_plasma_energy_of_free_electrons_eV": 3.65, "least_unscreened_plasma_energy_over_polarisations_eV": 1.73, "polarisation_of_plasmon_and_onset": "across c", "lowest_plasmon_eV": 14.55, "interband_onset_eV": null, "reflectance_percent": {"450 nm": 42, "550 nm": 38, "633 nm": 41, "650 nm": 45}, "permittivity_at_633_nm": {"ε1": 5.4, "ε2": 7.7}, "dip_in_reflectance": {"wavelength_nm": 600, "reflectance_percent": 35}, "interband_ε2": {"0.5 eV": 75, "0.75 eV": 48, "1 eV": 18, "1.25 eV": 13, "1.5 eV": 9.4, "2 eV": 7.9, "3 eV": 14, "5 eV": 7.4}, "colour_CIELAB": {"L*": 68, "a*": 1, "b*": -5, "C*": 5}, "sunlight_absorbed_by_an_opaque_piece_percent": 47, "daylight_through_a_10_nm_film_percent": 37, "width_of_hyperbolic_range_eV": 0.47, "absorption_of_a_small_sphere_in_water_um2_per_um3": {"400 to 700 nm": 16, "700 to 1350 nm": 6.6}, "mean_interband_ε2_from_800_to_2500_nm": 30}, "structure": {"cell": {"a": 4.047, "c": 11.134}, "sites": [["La", "2g", 0, 0.5, 0.2856], ["Sn", "1a", 0, 0, 0], ["As", "1c", 0.5, 0.5, 0.5], ["As", "1d", 0, 0, 0.5], ["As", "2g", 0, 0.5, 0.8239]], "relaxed_in": "r²SCAN+rVV10", "starting_structure": "a calculated one from the Alexandria database"}, "ground_state": {"method": "r²SCAN+rVV10", "program": "dft", "energy_above_hull_meV_per_atom": 121, "magnetic_order": "none"}, "notes_on_the_results": {"notes": ["The free electrons' plasma energy is 3.65 eV (4.3 across c and 1.7 along c). The plasmon is given for light polarised across c, where the crystal conducts best. That polarisation's ε₁ first rises through zero at 2.01 eV, but with an ε₂ of 5.8 that is too damped to count as a plasmon. The lowest zero that is sharp, or has little loss, is the plasmon at 14.55 eV.", "Up to 8 eV, the mean ε₂ of the transitions between bands has local peaks of 76 at 0.5 eV and 16 at 3.9 eV. For light polarised across c, the ε₂ of the transitions between bands is already over 1 at 0.3 eV, the lowest energy that is looked at, so no onset is given. A clear window, in which it stays under 1 just above the plasmon, is looked for only where the plasmon lies under 5 eV.", "At 633 nm, by axis, ε is −1.4 + 6.1i across c and 19 + 11i along c. Depending on the polarisation, it reflects 40% across c and 44% along c, a contrast of 4 points.", "Between 0.5 and 5 eV, a small sphere of it in water absorbs with its most prominent peak at 1.94 eV, where its cross-section for each volume is 22 μm² per μm³ and ε is −1.9 + 6.3i for the polarisation that absorbs most. By 5 eV that cross-section has risen further, to 69. The sphere's plasmon needs ε₁ near −3.5 and a small ε₂.", "From 1.03 eV to 1.50 eV the crystal is hyperbolic: ε₁ is negative for one polarisation and positive for another, and in both larger in size than ε₂. The loss matters least at 1.12 eV, where ε is −25 + 20i across c and 11 + 8.8i along c. Its lower end is set by the positive ε₁, and just beyond it ε is 9.7 + 10i along c. Its upper end is set by the negative ε₁, and just beyond it ε is −10 + 10i across c."]}, "run_times": {"this_property": ["r²SCAN+rVV10 single point with independent-particle optics (7 atoms, 324 k-points, 162-point k-mesh for the optics, 125 bands, k·p interpolation between the k-points): 1.7 min on 4 vCPUs (Intel Xeon)."]}}